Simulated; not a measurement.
{"formula": "NaTlUF6", "space_group": "P-31c", "property": "electric field gradients and quadrupole couplings", "method": {"name": "r²SCAN+U (U = 1 eV on uranium)", "program": "dft", "known_error": "In our tests on 74 crystals, none a known magnet or with a U, 83 quadrupole couplings lay typically 10% from the measured ones, but small ones can be far off, and in four salts with nearly degenerate d orbitals Fe's Mössbauer splittings were mostly 1.6 to 3 times too large."}, "notes": ["The gradients are for atoms at rest. Vzz is the tensor's principal value of largest size. A coupling is the size of eQVzz/h, for the isotope's tabulated quadrupole moment Q (Stone, IAEA, INDC(NDS)-0833, 2021).", "Spin–orbit coupling is left out, which can move the gradients at and beside Tl and U. In our tests it moved some heavy elements' by next to nothing, and Bi's in Bi₂Se₃ by over half.", "We haven't compared a gradient at Tl with measurement, so the known error doesn't cover it.", "The gradients are those of the magnetic state, whose order, uneven filling of the orbitals or slight distortion can give a site a gradient or an asymmetry that the structure's symmetry forbids. Where it makes a site's atoms differ, the largest is given. An NQR line leaves out the hyperfine field of that order, which would split it.", "The remaining notes are on the crystal's structure and ground state.", "The ground state's moments on uranium are the spins alone, without the orbital moments that spin–orbit coupling brings. The real moments on uranium, and their order, may be quite different, or they may vanish.", "In our tests on UO₂, CeO₂ and CeF₃, the gap in r²SCAN+U was about 1 to 3 eV too narrow (against the measured gaps in Chen and Kaltsoyannis, J. Phys. Chem. C 126, 11426, 2022; Lukens et al., Chemical Science, 2023; and Itoh et al., Journal of Luminescence, 2009).", "With spin–orbit coupling a gap in r²SCAN+U is usually too narrow, so it needn't be nearer the real one than the gap without.", "r²SCAN+U can choose the wrong magnetic order, or give one to a crystal that really has none."], "caution": "The crystal's structure or ground state is in some doubt; see the notes after the results.", "values": {"sites": {"Na": {"Vzz_1e21_V_per_m2": 0.126, "asymmetry": 0.0, "Vzz_axis": "along c", "isotope": "23Na", "quadrupole_coupling_size_MHz": 0.317, "highest_NQR_line_MHz": 0.158}, "Tl": {"Vzz_1e21_V_per_m2": -0.55, "asymmetry": 0.0}, "U": {"Vzz_1e21_V_per_m2": null}, "F": {"Vzz_1e21_V_per_m2": 1.85, "asymmetry": 0.5}}}, "structure": {"cell": {"a": 6.056, "c": 11.445}, "sites": [["Na", "2c", "1/3", "2/3", 0.25], ["Tl", "2b", 0, 0, 0], ["U", "2d", "2/3", "1/3", 0.25], ["F", "12i", 0.0154, 0.3814, 0.6456]], "relaxed_in": "r²SCAN+U (U = 1 eV on uranium)", "starting_structure": "a calculated one from the Alexandria database"}, "ground_state": {"method": "r²SCAN+U", "program": "dft", "energy_above_hull_meV_per_atom": 99, "magnetic_order": "ferromagnetic", "kind_of_order_is_decided_in_this_method": false}, "notes_on_the_results": {"notes": ["In 10²¹ V/m², Vzz comes out as +32.4 (asymmetry 0.00) at U. That isn't given as a value, since the f shell may be partly filled, and this calculation can't be relied on for which of its orbitals are filled.", "The remaining notes are on the crystal's structure and ground state.", "The magnetic order is undecided, since the lowest states are too close to rank with confidence.", "The electrons with a U may settle in several states, and this is the lowest that a search found in this cell."]}, "run_times": {"this_property": ["r²SCAN+U single point with electric field gradients (18 atoms, 144 k-points, spin-polarised): 27 s on 16 vCPUs (Intel Xeon)."]}}